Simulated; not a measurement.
{"formula": "CoMnTe2", "space_group": "P-4m2", "property": "plasma frequency and Fermi velocity", "method": {"name": "r²SCAN+rVV10", "program": "The DFT code and BoltzTraP2 26.3.1", "known_error": "In our tests on 28 metals, its plasma frequencies missed the measured ones by 13% in the median and were mostly too high, most of all in the magnets Fe and FeSn, at 1.7 and 2.6 times the measured."}, "notes": ["BoltzTraP2 interpolated the bands from 757 irreducible k-points. The sums over the Fermi surface are at 300 K, without spin–orbit coupling, averaged over magnetic domains. The plasma frequency is Drude's, unscreened. All electrons are taken to have one mean free path λ, which isn't calculated. Correlations that make electrons heavier are left out.", "These are the figures of the magnetic order that is given, and can change much with that order.", "The remaining notes are on the crystal's structure and ground state.", "r²SCAN+rVV10 can give a metal moments that are too large, or that the real one lacks, and can choose the wrong order.", "r²SCAN puts the magnetic metals Cr, Fe and Co too low in energy beside many of their compounds, so this crystal's energy above the hull may be too high."], "caution": "The crystal's structure or ground state is in some doubt; see the notes after the results.", "values": {"plasma_frequency_eV": 1.99, "rms_fermi_velocity_1e5_m_per_s": 3.33, "resistivity_times_mean_free_path_1e-16_ohm_m2": 46.5, "lowest_plasma_frequency_eV": 0.59, "highest_plasma_frequency_eV": 2.4, "resistivity_times_mean_free_path_along_best_axis_1e-16_ohm_m2": 32.3, "resistivity_times_mean_free_path_along_worst_axis_1e-16_ohm_m2": 375}, "structure": {"cell": {"a": 4.018, "c": 6.288}, "sites": [["Co", "1a", 0, 0, 0], ["Mn", "1b", 0.5, 0.5, 0], ["Te", "2g", 0, 0.5, 0.2718]], "relaxed_in": "r²SCAN+rVV10", "starting_structure": "a calculated one from the Alexandria database"}, "ground_state": {"method": "r²SCAN+rVV10", "program": "dft", "energy_above_hull_meV_per_atom": 117, "magnetic_order": "antiferromagnetic"}, "notes_on_the_results": {"notes": ["The plasma frequency is 2.40 eV in the ab plane and 0.59 along c, with a root mean square of 1.99. On their own k-mesh, these sums have 0.35 states per eV and atom at the Fermi level.", "The resistivity times λ is 32.3 × 10⁻¹⁶ Ω m² in the ab plane and 375 along c, with a harmonic mean of 46.5.", "The remaining notes are on the crystal's structure and ground state.", "In its magnetic order, a distortion strains the crystal by up to 2.5% and shifts atoms by up to 0.08 Å, which is averaged out in the structure that is given."]}, "run_times": {"this_property": ["r²SCAN+rVV10 single point with band energies, 5 runs (8 atoms, 1,152 k-points, spin-polarised): from 81 s (bands at 112 k-points) to 2.0 min (bands at 757 k-points) on 16 vCPUs (AMD EPYC), summing to 8.4 min.", "BoltzTraP2, band interpolation and Boltzmann transport, 3 runs (8 atoms, 6 bands): from 3 s (112 irreducible k-points) to 5 s (757 irreducible k-points) on 4 vCPUs (AMD EPYC), summing to 11 s.", "Together these used 2.2 vCPU-hours."]}}